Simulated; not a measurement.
{"series": "recombinative desorption, as the reaction changes (crystal: Ge; face: (001)-2×1; cover of the other sites: H; site: two neighbouring top atoms that aren't dimerised, of which only the first reacts; top layers: with its top layer of Si)", "what_changes": "the reaction", "about": "These values are gathered from the members' own records, and the series may have further members that aren't given here. A pair of members is compared in the methods that have both. The methods disagree on it if two put it in opposite orders, each by more than any stated margin, and it's otherwise too close to tell if one is within that margin. Signs are counted likewise. A percentage is null where the mean size is within the margin. Agreement between methods doesn't show that they're right.", "quantities": [{"quantity": "the largest rise on the whole way from the reactants to the products, any desorption included, in eV", "methods_and_checks": ["Plane-wave PAW DFT on slabs in the DFT code, with no zero-point terms. A learned potential proposed the structures, r²SCAN+rVV10 converged them, and any other method is a single point on those. This sort of step missed our check against measurements. Against 6 measured barriers to the desorption of H₂ from Si, Ge and diamond, and of HCl and HBr from Ge, with zero-point terms added and the lowest of our mechanisms for each, r²SCAN+rVV10 was off by 0.33 eV on average (15% of their mean size), and too high in 4. On the same structures the error was 0.34 eV (15%) in HSE06-D3(BJ), 0.43 eV (19%) in rev-vdW-DF2, 0.49 eV (21%) in RPBE. Of 8 differences over 0.3 eV between those cases, r²SCAN+rVV10 had the right sign in 8, and was off by 0.63 eV (39%) on average. Most of the references rest on desorption peaks with an assumed prefactor, and are uncertain by about 15%. The largest misses, on diamond, are each for one mechanism. RPBE has no dispersion term, so can put a state that dispersion binds, as it does a large adsorbed molecule, far too high. The methods' agreement is therefore also counted without it. A value “on a cluster” is a hybrid's on the slab, corrected to the named method on a cluster that is cut from it, and so isn't independent of that hybrid's."], "members": [{"member": "Cl* + H* → HCl(g), with both atoms from the first of two neighbouring top atoms that aren't dimerised (SiH–Cl and SiH–H)", "r²SCAN+rVV10": 2.74, "CCSD(T) on a cluster": 2.88, "HSE06-D3(BJ)": 2.74, "rev-vdW-DF2": 2.45, "RPBE": 2.37, "ωB97M-V on a cluster": 2.9}, {"member": "H* + H* → H₂(g), with both atoms from the first of two neighbouring top atoms that aren't dimerised (SiH–H and SiH–H)", "note": "Its own record lists a doubt. One of its bonds parts where no saddle was located, so its value may be too low.", "r²SCAN+rVV10": 1.99, "CCSD(T) on a cluster": 2.17, "HSE06-D3(BJ)": 2.02, "rev-vdW-DF2": 1.86, "RPBE": 1.9, "ωB97M-V": 2.11}], "agreement": {"margin": 0.03, "all methods but CCSD(T) on a cluster and RPBE and ωB97M-V on a cluster": {"on_each_member's_sign": {"agree": 2, "disagree": 0}, "on_each_pair's_order": {"agree": 1, "disagree": 0}}, "all methods": {"on_each_member's_sign": {"agree": 2, "disagree": 0}, "on_each_pair's_order": {"agree": 1, "disagree": 0}}, "HSE06-D3(BJ) against r²SCAN+rVV10": {"on_each_member's_sign": {"agree": 2, "disagree": 0}, "on_each_pair's_order": {"agree": 1, "disagree": 0}, "mean_difference": 0.015, "mean_absolute_difference_as_percent_of_the_mean_size": 0.6, "mean_absolute_difference_in_changes_between_members_as_percent_of_their_mean_size": 4.0}, "rev-vdW-DF2 against r²SCAN+rVV10": {"on_each_member's_sign": {"agree": 2, "disagree": 0}, "on_each_pair's_order": {"agree": 1, "disagree": 0}, "mean_difference": -0.21, "mean_absolute_difference_as_percent_of_the_mean_size": 8.9, "mean_absolute_difference_in_changes_between_members_as_percent_of_their_mean_size": 21.3}, "CCSD(T) on a cluster against r²SCAN+rVV10": {"on_each_member's_sign": {"agree": 2, "disagree": 0}, "on_each_pair's_order": {"agree": 1, "disagree": 0}, "mean_difference": 0.16, "mean_absolute_difference_as_percent_of_the_mean_size": 6.8, "mean_absolute_difference_in_changes_between_members_as_percent_of_their_mean_size": 5.3}, "RPBE against r²SCAN+rVV10": {"on_each_member's_sign": {"agree": 2, "disagree": 0}, "on_each_pair's_order": {"agree": 1, "disagree": 0}, "mean_difference": -0.23, "mean_absolute_difference_as_percent_of_the_mean_size": 9.7, "mean_absolute_difference_in_changes_between_members_as_percent_of_their_mean_size": 37.3}}}, {"quantity": "the reaction energy, in eV", "methods_and_checks": ["Plane-wave PAW DFT on slabs in the DFT code, with no zero-point terms. A learned potential proposed the structures, r²SCAN+rVV10 converged them, and any other method is a single point on those. This sort of step missed our check against measurements. Against 6 measured barriers to the desorption of H₂ from Si, Ge and diamond, and of HCl and HBr from Ge, with zero-point terms added and the lowest of our mechanisms for each, r²SCAN+rVV10 was off by 0.33 eV on average (15% of their mean size), and too high in 4. On the same structures the error was 0.34 eV (15%) in HSE06-D3(BJ), 0.43 eV (19%) in rev-vdW-DF2, 0.49 eV (21%) in RPBE. Of 8 differences over 0.3 eV between those cases, r²SCAN+rVV10 had the right sign in 8, and was off by 0.63 eV (39%) on average. Most of the references rest on desorption peaks with an assumed prefactor, and are uncertain by about 15%. The largest misses, on diamond, are each for one mechanism. RPBE has no dispersion term, so can put a state that dispersion binds, as it does a large adsorbed molecule, far too high. The methods' agreement is therefore also counted without it. A value “on a cluster” is a hybrid's on the slab, corrected to the named method on a cluster that is cut from it, and so isn't independent of that hybrid's."], "members": [{"member": "Cl* + H* → HCl(g), with both atoms from the first of two neighbouring top atoms that aren't dimerised (SiH–Cl and SiH–H)", "r²SCAN+rVV10": 2.54, "CCSD(T) on a cluster": 2.54, "HSE06-D3(BJ)": 2.52, "rev-vdW-DF2": 2.24, "RPBE": 1.9, "ωB97M-V on a cluster": 2.56}, {"member": "H* + H* → H₂(g), with both atoms from the first of two neighbouring top atoms that aren't dimerised (SiH–H and SiH–H)", "note": "Its own record lists a doubt.", "r²SCAN+rVV10": 1.77, "CCSD(T) on a cluster": 1.94, "HSE06-D3(BJ)": 1.78, "rev-vdW-DF2": 1.47, "RPBE": 1.34, "ωB97M-V": 1.94}], "agreement": {"margin": 0.03, "all methods but CCSD(T) on a cluster and RPBE and ωB97M-V on a cluster": {"on_each_member's_sign": {"agree": 2, "disagree": 0}, "on_each_pair's_order": {"agree": 1, "disagree": 0}}, "all methods": {"on_each_member's_sign": {"agree": 2, "disagree": 0}, "on_each_pair's_order": {"agree": 1, "disagree": 0}}, "HSE06-D3(BJ) against r²SCAN+rVV10": {"on_each_member's_sign": {"agree": 2, "disagree": 0}, "on_each_pair's_order": {"agree": 1, "disagree": 0}, "mean_difference": -0.005, "mean_absolute_difference_as_percent_of_the_mean_size": 0.7, "mean_absolute_difference_in_changes_between_members_as_percent_of_their_mean_size": 3.9}, "rev-vdW-DF2 against r²SCAN+rVV10": {"on_each_member's_sign": {"agree": 2, "disagree": 0}, "on_each_pair's_order": {"agree": 1, "disagree": 0}, "mean_difference": -0.3, "mean_absolute_difference_as_percent_of_the_mean_size": 13.9, "mean_absolute_difference_in_changes_between_members_as_percent_of_their_mean_size": 0.0}, "CCSD(T) on a cluster against r²SCAN+rVV10": {"on_each_member's_sign": {"agree": 2, "disagree": 0}, "on_each_pair's_order": {"agree": 1, "disagree": 0}, "mean_difference": 0.085, "mean_absolute_difference_as_percent_of_the_mean_size": 3.9, "mean_absolute_difference_in_changes_between_members_as_percent_of_their_mean_size": 22.1}, "RPBE against r²SCAN+rVV10": {"on_each_member's_sign": {"agree": 2, "disagree": 0}, "on_each_pair's_order": {"agree": 1, "disagree": 0}, "mean_difference": -0.535, "mean_absolute_difference_as_percent_of_the_mean_size": 24.8, "mean_absolute_difference_in_changes_between_members_as_percent_of_their_mean_size": 27.3}}}]}